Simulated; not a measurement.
{"material": "amorphous SiO₂/largely crystalline HfO₂ with an oxide layer of 50% Ba and 50% Th", "family": "dipole layers between amorphous silica and largely crystalline hafnia", "design": {"dopant": "Ba", "codopant": "Th", "share": 50}, "added_cations_1e14_per_cm2": {"Ba": 3.63, "Th": 3.63}, "method": "Learned potentials made this structure. NEP89 quenched the two films, and PET-MAD relaxed them, and then, with every mass set to 25 u, melted the middle of the stack at 5000 K, held it at 3200 K for 4.5 ps, cooled it to 1400 K in 9 ps and then to 100 K, and relaxed it. r²SCAN at 500 eV (PAW, Γ point, dipole correction) then relaxed it for up to 12 steps, towards 0.12 eV/Å. Atoms tagged 0 stayed where the potentials put them, and those tagged 2 moved as one body. The undoped stacks' and crystalline oxides' values were calculated beforehand in the DFT code, with the same PAW files. A threshold shift is the vacuum step of a blank, which is the same stack with a layer of HfO₂, less this stack's.", "check_against_measurements": "This method missed its check: for six elements, differences between mean shifts were 0.32 V off, where 0.25 was allowed and predicting no change gives 0.44. That supports a large change's direction, and not its size. The other quantities are unchecked. No measured shift was compared for Ba. No measured shift was compared for Th.", "limits": "There is no silicon channel, gate metal or fixed charge, and the layer was put at the interface by hand. The potentials have no explicit long-range electrostatics. PET-MAD's energies favour large dipoles more than r²SCAN's do, so it probably exaggerates differences between layers. The slab's free faces can set its gap. The melt's height is fixed by an assumed volume for each oxide, which the added thickness mostly repeats.", "note": "This is one small glass. Its step scatters from glass to glass by 0.6 to 1.2 V, depending on the layer, so only the mean of many is a prediction. A state's shares are as the DFT code divides it among the atoms, and another division would give other shares.", "zero_of_the_shifts": "The blank only adds HfO₂ to HfO₂, which should shift nothing, yet its vacuum step lies 0.26 ± 0.05 V from that of the stack with no layer, for an unknown cause. So the zero of these shifts is unsure by about that much, and those from the blank were mostly more negative than the measured ones.", "threshold_shift_of_all_cells_V": {"mean": -1.018, "standard_error": 0.074, "cells": 128, "mean_from_the_stack_with_no_layer": -0.753}, "r2SCAN": {"vacuum_step_hafnia_less_silica_eV": 0.21, "slab_gap_eV": 3.551, "highest_filled_state_shares": {"Si": 0.0, "O": 0.94, "Hf": 0.04, "Th": 0.01, "Ba": 0.0}, "lowest_empty_state_shares": {"Si": 0.3, "O": 0.65, "Hf": 0.0, "Th": 0.01, "Ba": 0.04}, "threshold_shift_V": -2.123, "largest_force_left_eV_per_angstrom": 0.095, "dopants": {"Ba": {"effective_coordination_number": 5.38, "oxygen_bond_angstrom": 2.715, "share_of_its_oxygens_on_Si": 0.7, "share_of_its_oxygens_on_Hf": 0.26}, "Th": {"effective_coordination_number": 5.53, "oxygen_bond_angstrom": 2.319, "share_of_its_oxygens_on_Si": 0.44, "share_of_its_oxygens_on_Hf": 0.44}}, "Si_O_Si_bridges": 42, "oxygens_on_one_Si": 12, "O_O_bonds": 0}, "structure_from_the_learned_potentials": {"cell_angstrom": [10.5, 10.5, 30.0], "elements": "Si Si O O O O Si Si O Si Si Si O O Si O O O O O Si Si Si O Si Si O O Si Si O Si O O O O O Si Si O O O O O O O O O O O Si O Si O O O Si O O O Si O O O O O O O O Si Si O O O O O O O O Hf Hf O Hf Hf O O Hf O O Hf Hf O O O Hf O O O O O O O Hf O O Hf Hf Hf Hf O O Hf Hf O O O Hf Hf O O O O O O Hf O O Hf Hf O O O O Hf O O Hf O O O Hf O Hf O Th Th O O O O Ba O Ba O Ba O O Th O Th O Ba O O", "tags": "01010001011101111101010101100000111011110001101110110101101000011001101012222211222222211221121212121111111222211221222111212212121221111122111111111111111111111111", "positions_angstrom": [[0.085, 1.847, 6.43], [1.014, 8.075, 9.385], [5.733, 1.923, 9.093], [2.192, 5.567, 11.268], [9.48, 2.924, 5.799], [9.494, 8.159, 6.37], [8.336, 3.964, 6.426], [8.231, 6.791, 15.919], [6.788, 7.422, 6.14], [2.915, 4.1, 11.321], [6.808, 1.206, 10.141], [0.156, 8.73, 11.849], [6.843, 3.628, 5.851], [0.575, 7.354, 12.585], [6.049, 8.583, 10.706], [1.606, 3.141, 11.609], [5.504, 8.677, 12.223], [6.752, 7.339, 16.454], [8.656, 5.58, 6.322], [6.15, 0.068, 18.653], [0.212, 9.227, 6.721], [10.447, 3.358, 11.668], [4.4, 2.756, 8.698], [10.066, 1.826, 12.127], [8.275, 7.118, 6.802], [8.729, 7.628, 9.904], [7.933, 5.428, 15.106], [4.267, 8.167, 5.359], [3.259, 9.254, 6.109], [3.869, 7.798, 8.477], [1.657, 8.867, 5.998], [5.261, 3.991, 6.112], [4.773, 9.063, 16.748], [5.801, 0.649, 14.138], [8.991, 8.024, 15.271], [4.216, 2.88, 5.487], [0.212, 9.957, 12.875], [4.33, 8.343, 13.338], [6.952, 1.377, 13.301], [3.597, 3.399, 9.971], [1.594, 2.156, 5.881], [10.28, 0.24, 6.234], [2.362, 7.375, 8.905], [4.84, 8.064, 9.75], [8.187, 7.898, 19.02], [8.092, 7.309, 8.422], [8.286, 1.586, 9.563], [1.34, 8.957, 10.727], [6.549, 1.756, 11.683], [3.715, 9.208, 7.68], [9.716, 0.727, 13.256], [7.267, 7.437, 10.697], [5.203, 6.975, 6.038], [8.168, 0.272, 13.119], [8.313, 3.641, 8.006], [4.938, 7.497, 14.584], [5.137, 7.542, 16.242], [0.012, 2.103, 8.032], [10.272, 7.011, 9.646], [4.516, 6.73, 7.478], [3.172, 1.799, 6.158], [5.078, 5.465, 5.412], [3.427, 1.845, 7.769], [9.779, 4.491, 12.506], [9.972, 3.546, 10.104], [3.462, 0.288, 5.602], [4.916, 3.97, 7.724], [3.57, 9.656, 13.824], [6.558, 10.063, 10.186], [9.313, 2.744, 8.9], [1.978, 6.476, 12.631], [0.502, 9.185, 8.34], [10.057, 9.831, 17.436], [4.335, 4.316, 22.828], [1.858, 2.561, 24.586], [4.667, 6.066, 24.64], [9.917, 2.559, 24.641], [1.858, 6.064, 24.587], [8.103, 4.258, 18.941], [9.263, 6.066, 19.124], [3.224, 9.563, 23.113], [7.107, 9.565, 24.585], [5.812, 7.812, 24.215], [0.561, 4.308, 24.216], [4.335, 0.814, 22.829], [1.807, 7.814, 22.628], [0.56, 7.81, 24.214], [3.007, 2.623, 16.794], [0.22, 7.475, 19.39], [0.563, 0.809, 24.216], [8.475, 9.562, 23.113], [3.06, 4.317, 18.954], [2.706, 6.086, 20.875], [9.587, 0.81, 22.828], [4.311, 2.692, 18.501], [7.057, 7.81, 22.628], [5.676, 9.508, 20.845], [1.858, 9.561, 24.586], [0.614, 9.761, 20.493], [7.109, 6.065, 24.588], [5.492, 4.328, 15.139], [3.066, 9.616, 20.925], [6.706, 4.203, 20.422], [5.624, 2.138, 16.988], [0.485, 2.554, 20.93], [1.816, 7.997, 20.501], [1.78, 4.156, 20.546], [3.224, 6.065, 23.113], [5.81, 0.812, 24.216], [4.666, 9.562, 24.64], [7.105, 2.561, 24.585], [4.515, 9.499, 19.158], [9.539, 9.422, 19.321], [9.918, 6.06, 24.638], [1.807, 4.312, 22.63], [2.074, 10.261, 16.202], [8.474, 2.559, 23.114], [8.474, 6.06, 23.113], [4.664, 2.566, 24.641], [8.645, 0.796, 19.277], [8.152, 2.63, 20.98], [3.008, 7.888, 18.919], [9.585, 4.308, 22.829], [0.786, 1.545, 18.801], [3.224, 2.565, 23.113], [7.057, 0.812, 22.629], [3.056, 2.58, 20.955], [5.809, 4.314, 24.217], [9.552, 2.672, 19.404], [7.055, 4.314, 22.63], [5.582, 5.909, 20.658], [1.807, 0.815, 22.628], [9.586, 7.811, 22.826], [6.81, 7.768, 20.538], [2.971, 1.989, 14.237], [8.207, 6.059, 20.922], [6.931, 0.705, 20.416], [5.716, 2.427, 20.129], [4.336, 7.814, 22.826], [9.917, 9.56, 24.64], [1.861, 0.945, 20.448], [0.164, 4.599, 19.405], [4.251, 6.073, 19.024], [5.527, 7.707, 18.966], [3.447, 4.108, 14.87], [7.208, 3.692, 16.492], [9.261, 8.777, 10.986], [10.023, 1.101, 14.76], [9.213, 2.584, 17.248], [8.213, 9.48, 21.008], [7.293, 4.869, 12.785], [2.026, 5.731, 14.051], [7.672, 10.099, 16.368], [3.436, 0.807, 18.922], [2.864, 0.817, 12.052], [4.197, 6.393, 16.899], [3.252, 7.474, 12.512], [4.066, 0.598, 15.678], [7.474, 2.655, 14.131], [0.707, 1.405, 16.617], [5.575, 4.46, 18.474], [0.948, 7.954, 16.176], [9.145, 6.189, 17.149], [3.982, 4.027, 12.508]]}, "structure_after_r2SCAN": {"cell_angstrom": [10.5, 10.5, 30.0], "elements": "Si Si O O O O Si Si O Si Si Si O O Si O O O O O Si Si Si O Si Si O O Si Si O Si O O O O O Si Si O O O O O O O O O O O Si O Si O O O Si O O O Si O O O O O O O O Si Si O O O O O O O O Hf Hf O Hf Hf O O Hf O O Hf Hf O O O Hf O O O O O O O Hf O O Hf Hf Hf Hf O O Hf Hf O O O Hf Hf O O O O O O Hf O O Hf Hf O O O O Hf O O Hf O O O Hf O Hf O Th Th O O O O Ba O Ba O Ba O O Th O Th O Ba O O", "tags": "01010001011101111101010101100000111011110001101110110101101000011001101012222211222222211221121212121111111222211221222111212212121221111122111111111111111111111111", "positions_angstrom": [[0.085, 1.847, 6.43], [1.003, 8.055, 9.379], [5.733, 1.923, 9.093], [2.19, 5.571, 11.201], [9.48, 2.924, 5.799], [9.494, 8.159, 6.37], [8.336, 3.964, 6.426], [8.397, 6.824, 15.623], [6.788, 7.422, 6.14], [2.934, 4.12, 11.29], [6.823, 1.182, 10.087], [0.158, 8.67, 11.849], [6.843, 3.628, 5.851], [0.605, 7.3, 12.553], [6.074, 8.598, 10.649], [1.638, 3.165, 11.592], [5.501, 8.78, 12.13], [6.906, 7.307, 16.211], [8.656, 5.58, 6.322], [6.297, 0.155, 18.384], [0.212, 9.227, 6.721], [10.474, 3.321, 11.65], [4.4, 2.756, 8.698], [10.205, 1.726, 12.003], [8.275, 7.118, 6.802], [8.729, 7.599, 9.908], [8.123, 5.425, 14.87], [4.267, 8.167, 5.359], [3.259, 9.254, 6.109], [3.869, 7.798, 8.477], [1.657, 8.867, 5.998], [5.261, 3.991, 6.112], [4.941, 9.07, 16.498], [5.872, 0.571, 14.032], [9.077, 8.076, 14.924], [4.216, 2.88, 5.487], [0.232, 9.896, 12.868], [4.352, 8.362, 13.232], [6.982, 1.329, 13.18], [3.591, 3.406, 9.937], [1.594, 2.156, 5.881], [10.28, 0.24, 6.234], [2.362, 7.375, 8.905], [4.857, 8.058, 9.719], [8.342, 8.005, 18.722], [8.092, 7.309, 8.422], [8.299, 1.571, 9.52], [1.322, 8.931, 10.715], [6.536, 1.744, 11.601], [3.715, 9.208, 7.68], [9.72, 0.677, 13.136], [7.255, 7.422, 10.674], [5.203, 6.975, 6.038], [8.187, 0.235, 12.896], [8.313, 3.641, 8.006], [5.052, 7.465, 14.382], [5.292, 7.539, 16.028], [0.012, 2.103, 8.032], [10.265, 6.987, 9.612], [4.516, 6.73, 7.478], [3.172, 1.799, 6.158], [5.078, 5.465, 5.412], [3.427, 1.845, 7.769], [9.762, 4.377, 12.536], [9.985, 3.548, 10.089], [3.462, 0.288, 5.602], [4.916, 3.97, 7.724], [3.564, 9.627, 13.778], [6.611, 10.04, 10.066], [9.313, 2.744, 8.9], [2.028, 6.465, 12.576], [0.502, 9.185, 8.34], [10.166, 9.937, 17.173], [4.51, 4.422, 22.545], [2.033, 2.667, 24.303], [4.842, 6.172, 24.357], [10.092, 2.665, 24.358], [2.034, 6.17, 24.304], [8.253, 4.38, 18.655], [9.423, 6.174, 18.827], [3.4, 9.669, 22.83], [7.282, 9.671, 24.302], [5.987, 7.918, 23.932], [0.736, 4.414, 23.932], [4.51, 0.92, 22.546], [1.982, 7.92, 22.344], [0.735, 7.916, 23.931], [3.081, 2.728, 16.637], [0.372, 7.578, 19.133], [0.738, 0.915, 23.933], [8.65, 9.668, 22.83], [3.182, 4.449, 18.688], [2.884, 6.194, 20.604], [9.762, 0.916, 22.545], [4.42, 2.807, 18.343], [7.232, 7.916, 22.344], [5.847, 9.609, 20.592], [2.033, 9.667, 24.303], [0.789, 9.861, 20.214], [7.284, 6.171, 24.304], [5.667, 4.407, 14.885], [3.238, 9.713, 20.654], [6.878, 4.313, 20.162], [5.684, 2.258, 16.771], [0.662, 2.652, 20.668], [1.973, 8.103, 20.226], [1.923, 4.268, 20.276], [3.399, 6.171, 22.83], [5.985, 0.918, 23.932], [4.842, 9.668, 24.357], [7.28, 2.667, 24.302], [4.675, 9.577, 18.93], [9.701, 9.526, 19.058], [10.093, 6.166, 24.355], [1.982, 4.418, 22.347], [2.17, 10.369, 16.06], [8.649, 2.665, 22.831], [8.65, 6.166, 22.83], [4.84, 2.672, 24.358], [8.797, 0.903, 19.029], [8.326, 2.759, 20.709], [3.167, 7.99, 18.655], [9.76, 4.414, 22.546], [0.922, 1.623, 18.548], [3.4, 2.671, 22.83], [7.232, 0.918, 22.346], [3.235, 2.691, 20.624], [5.985, 4.42, 23.933], [9.715, 2.783, 19.156], [7.23, 4.42, 22.347], [5.75, 6.016, 20.432], [1.982, 0.921, 22.345], [9.761, 7.917, 22.543], [6.99, 7.864, 20.265], [3.049, 2.02, 14.137], [8.381, 6.165, 20.637], [7.089, 0.8, 20.143], [5.894, 2.516, 19.891], [4.511, 7.92, 22.543], [10.092, 9.666, 24.357], [2.024, 1.034, 20.166], [0.31, 4.71, 19.152], [4.402, 6.169, 18.825], [5.688, 7.791, 18.719], [3.591, 4.163, 14.805], [7.336, 3.739, 16.283], [9.264, 8.727, 10.992], [9.942, 1.074, 14.642], [9.378, 2.703, 17.023], [8.386, 9.57, 20.73], [7.175, 4.815, 12.662], [2.092, 5.741, 14.001], [7.783, 10.094, 16.135], [3.599, 0.874, 18.645], [2.68, 0.757, 12.038], [4.343, 6.403, 16.688], [3.288, 7.473, 12.4], [4.173, 0.638, 15.591], [7.526, 2.597, 13.995], [0.799, 1.525, 16.37], [5.708, 4.543, 18.285], [1.058, 8.063, 15.939], [9.376, 6.324, 16.851], [4.043, 4.128, 12.43]]}, "run_times": ["melt and quench of 2 cells with the learned potential PET-MAD, 64 runs (164 atoms): 2,105 to 6,146 s each on 4 vCPUs (AMD EPYC, Intel Xeon).", "r²SCAN relaxation, 128 runs (164 atoms): 163 to 2,644 s each on 16 vCPUs (AMD EPYC, Intel Xeon).", "HSE06 single point, 4 runs (164 atoms): 470 to 730 s each on 16 vCPUs (AMD EPYC, Intel Xeon)."]}